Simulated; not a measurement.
{"formula": "Rb4Y3PaS8", "space_group": "R-3m", "property": "magnetic ground state among collinear orders", "method": {"name": "r²SCAN+rVV10", "program": "dft", "known_error": "On compounds of Ce, Yb and the actinides in our tests, it told rightly whether a magnet has a net moment or is an antiferromagnet in 29 of 41, and gave moments to 30 of 43 that have no magnetic order. Its competing phases and elements may have used any of our builds. Put on one zero, their energies agreed within 0.13 meV per atom in nine of ten, but about one magnetic run in fifty ended in another state."}, "notes": ["The moments are spins alone, and a site's is that within a sphere whose radius is about 0.4 of its atom's shortest bond.", "The values with spin–orbit coupling rest on a further run, with no atom moved and the spins started along c. All the others leave it out.", "The polarisation is averaged over about 0.1 eV.", "Few compounds of Pa have been made, so a missing competing phase is likelier than usual.", "A partly filled 5f shell has several states in r²SCAN, and a calculation can end in one that is up to 0.1 eV per atom above the lowest, with another gap and another ranking of the magnetic orders.", "The moments on protactinium are the spins alone, without the orbital moment, which opposes the spin and is usually as large or larger. The real moments on protactinium, and their order, may be quite different, or they may vanish.", "r²SCAN+rVV10 can give a metal moments that are too large, or that the real one lacks, and can choose the wrong order."], "caution": "Some of these results are doubtful; see the notes after them.", "structure": {"cell": {"a": 8.106, "c": 22.868}, "sites": [["Rb", "3a", 0, 0, 0], ["Rb", "9e", 0.5, 0, 0], ["Y", "9d", 0.5, 0, 0.5], ["Pa", "3b", 0, 0, 0.5], ["S", "6c", 0, 0, 0.2315], ["S", "18h", 0.1669, 0.8331, 0.5654]], "relaxed_in": "r²SCAN+rVV10", "starting_structure": "a calculated one from the Alexandria database"}, "values": {"magnetic_order": "ferromagnetic", "kind_of_order_is_decided_in_this_method": false, "net_moment_μB_per_formula_unit": 1.63, "magnetisation_T": 0.044, "site_moments_μB": {"Y": 0.03, "Pa": 1.1}, "spin_polarisation_at_fermi_level_percent": 69, "with_spin_orbit": {"sizes_of_spin_moments_μB": {"Pa": 0.99}, "net_spin_moment_μB_per_formula_unit": 1.53}, "without_it_on_the_same_k_points": {"sizes_of_spin_moments_μB": {"Pa": 1.1}, "net_spin_moment_μB_per_formula_unit": 1.67}, "list_of_orders": [{"order": "spins opposed in none of the Pa–Pa pairs at 8.11 Å and all at 8.94 Å", "energy_meV_per_magnetic_atom": -0.6}, {"order": "spins opposed in 2/3 of the Pa–Pa pairs at 8.11 Å and 1/3 at 8.94 Å", "energy_meV_per_magnetic_atom": -0.4}, {"order": "parallel spins", "energy_meV_per_magnetic_atom": 0}, {"order": "spins opposed in 2/3 of the Pa–Pa pairs at 8.11 Å and 2/3 at 8.94 Å", "energy_meV_per_magnetic_atom": 8.5}]}, "ground_state": {"method": "r²SCAN+rVV10", "program": "dft", "energy_above_hull_meV_per_atom": 28}, "notes_on_the_results": {"notes": ["By their coarse meshes of k-points, the list's energies can be several meV off.", "The magnetic order is undecided, since the lowest states are too close to rank with confidence. The values are for one of them.", "This is the lowest state found from seven collinear starts. The list's distances and energies, per Pa, are from rougher runs with fewer k-points, on the structure relaxed from parallel spins. The differences below zero are too small for those runs to tell, and the lowest had no final run. The list leaves out the state without moments, which lies at +507.", "The ground state's Fermi level lies about 0.7 eV above a gap of about 2.3 eV, with 2 electrons between them for every 16 atoms. It isn't a half-metal: the minority spin has a gap of 2.81 eV, but the Fermi level lies 0.20 eV above it. r²SCAN puts the filled 5f levels of protactinium too high and the empty ones too low, which can close a gap, and then makes its magnetic order and spin polarisation unreliable."]}}